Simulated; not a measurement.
{"material": "amorphous Zn₇₅Al₁₁Hf₉In₅ oxide", "family": "amorphous oxide semiconductors", "design": {"base": "Zn", "second": "In", "second_percent": 5, "third": "Al", "third_percent": 11, "fourth": "Hf", "fourth_percent": 9}, "nominal_atomic_percent": {"Al": 5.07, "Hf": 4.15, "In": 2.3, "O": 53.92, "Zn": 34.56}, "method": "The learned potential PET-MAD-S 1.6 cooled 6 melts of about 102 atoms (starting temperature 2500 to 2800 K) at 55 to 62 K/ps, with its pressure corrected to DFT's, to 45% of their starting temperature, and then to 300 K in a few ps. r²SCAN+rVV10 then relaxed each glass's atoms and volume at 0 K. Springs kept the hot anions from pairing. So fast a quench leaves more disorder than a real glass has, and the composition may really crystallise or unmix. VASP then calculated the cells in r²SCAN+rVV10 at one k-point, without spin. A cell counts as relaxed if no force is over 0.15 eV/Å. A learned potential proposes how the ions follow a strain or a field, and directions in which it slides are pinned. That can leave one cell's modulus a fifth too high. The moduli are Voigt's averages, an upper bound. Neighbours are counted within 1.32 times the cation's usual distance to its three nearest anions, and their means are over the cations. The mean bond length averages each kind of bond's median. The formation energy is from the elements' crystals and molecules, whose runs had their own cutoff and k-meshes, with no correction. The electrons' responses are plain r²SCAN's. ε∞ is from our DFT code, by perturbation theory on a 3×3×3 mesh, with the cells as VASP had relaxed them. The ions' part of κ is VASP's, with Born charges from a finite field at one k-point. The spectrum is VASP's, of independent electrons on a 3×3×3 mesh, with the empty bands raised by HSE06's shift. Tauc's line is fitted where α is 30,000 to 200,000 per cm, and no gap is given where it ends well below the cells' lowest transitions. The index is at 633 nm, from our DFT code's ε∞, with that spectrum's dispersion.", "check_against_measurements": {"summary": "Against measurements on dense films and bulk glasses of oxides and oxynitrides, this method's mean error, and its root-mean-square error in a change, were: density 1% low and 5% (45 cases); Young's modulus 18% low and 21% (29 cases); index 1% high and 3% (34 cases); dielectric constant κ 3% low and 37% (76 cases); Tauc gap 13% low and 23% (31 cases, and 1 with no value). Over amorphous materials of all sorts, they were 1% high and 2% for 50 bond lengths, and 1% high and 13% for 53 coordination numbers. No formation energy or thermal conductivity was compared. Those cases had ε∞ from VASP's finite field at one k-point, so the index and κ with our DFT code's ε∞ haven't been compared with measurements.", "properties": {"density": {"bar": "met", "least_change_taken_as_resolved": "12%"}, "Young's modulus": {"bar": "missed, with an error in a change of 21% (23% among films), against a bar of 11% and 64% for predicting no change", "least_change_taken_as_resolved": "26%"}, "refractive index": {"bar": "missed, with an error in a change of 4.1% among films, against a bar of 3.5% and 19% for predicting no change", "least_change_taken_as_resolved": "7%"}, "dielectric constant κ": {"bar": "missed, with an error in a change of 37% (45% among films), against a bar of 15% and 90% for predicting no change", "least_change_taken_as_resolved": "57%"}, "mean bond length": {"bar": "missed, with an error in a change of 2.7% among films, against a bar of 2% and 22% for predicting no change", "least_change_taken_as_resolved": "4%"}, "mean coordination number": {"bar": "missed, with an error in a change of 13% (15% among films), against a bar of 10% and 69% for predicting no change", "least_change_taken_as_resolved": "17%"}}}, "density_g_per_cm3": {"mean": 5.791, "standard_error": 0.067, "cells": 6}, "youngs_modulus_gpa": {"mean": 99.041, "standard_error": 3.522, "cells": 6}, "refractive_index": {"mean": 2.016, "standard_error": 0.009, "cells": 4}, "static_dielectric_constant": {"mean": 13.336, "standard_error": 0.431, "cells": 4}, "mean_coordination": {"mean": 4.409, "standard_error": 0.03, "cells": 6}, "mean_bond_length_angstrom": {"mean": 1.987, "standard_error": 0.004, "cells": 6}, "formation_energy_ev_per_atom": {"mean": -2.026, "standard_error": 0.011, "cells": 6}, "reuss_lower_bound_on_youngs_modulus_gpa": 92.713, "neighbours": {"Al": {"O": {"number": 4.194, "median_distance_angstrom": 1.771}}, "Hf": {"O": {"number": 5.88, "median_distance_angstrom": 2.079}}, "In": {"O": {"number": 5.467, "median_distance_angstrom": 2.149}}, "O": {"Al": {"number": 0.395, "median_distance_angstrom": 1.771}, "Hf": {"number": 0.447, "median_distance_angstrom": 2.079}, "In": {"number": 0.249, "median_distance_angstrom": 2.149}, "Zn": {"number": 2.675, "median_distance_angstrom": 1.988}}, "Zn": {"O": {"number": 4.19, "median_distance_angstrom": 1.988}}}, "notes_on_the_results": {"remarks": ["HSE06's highest filled and lowest empty levels at Γ, which may be a defect's, lie 2.87, 2.97, 3.05, 3.04 eV apart in the cells. It puts the six levels on each side of the gap 1.27 eV further apart, on average, than r²SCAN does.", "No Tauc gap is given, since the fitted line ends below the cells' lowest transitions.", "The cells' own indices are 2.017, 2.004, 2.042, 2.000, and those cells' mean density is 5.778 g/cm³."]}, "run_times": ["r²SCAN response to a field in our DFT code, 4 runs (100 to 102 atoms): 30 to 34 s each on one H100."]}